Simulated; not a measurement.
{"formula": "Hf5Ge2Si2", "space_group": "Cmce", "property": "electric field gradients and quadrupole couplings", "method": {"name": "r²SCAN", "program": "dft", "known_error": "In our tests on 74 crystals, 83 quadrupole couplings of various elements lay typically 10% from the measured ones, and within 25% four times in five, though small ones can be far off."}, "notes": ["The gradients are for atoms at rest. Vzz is the tensor's principal value of largest size. A coupling is the size of eQVzz/h, for the isotope's tabulated quadrupole moment Q (Stone, IAEA, INDC(NDS)-0833, 2021). A site's number counts its element's sites in the structure's order.", "Spin–orbit coupling is left out, which can move the gradients at and beside Hf. In our tests it moved some heavy elements' by next to nothing, and Bi's in Bi₂Se₃ by over half."], "caution": "Some of these results are doubtful; see the notes after them.", "structure": {"cell": {"a": 13.486, "b": 7.048, "c": 7.008}, "sites": [["Hf", "4a", 0, 0, 0], ["Hf", "16g", 0.1337, 0.1683, 0.3323], ["Ge", "8d", 0.2054, 0, 0], ["Si", "8f", 0, 0.1262, 0.6255]], "relaxed_in": "r²SCAN", "starting_structure": "a calculated one from the Alexandria database"}, "values": {"sites": {"Hf1": {"Vzz_1e21_V_per_m2": -2.85, "asymmetry": 0.9, "isotope": "177Hf", "quadrupole_coupling_size_MHz": 232, "highest_NQR_line_MHz": 45.4}, "Hf2": {"Vzz_1e21_V_per_m2": 8.87, "asymmetry": 0.67, "isotope": "177Hf", "quadrupole_coupling_size_MHz": 723, "highest_NQR_line_MHz": 148}, "Ge": {"Vzz_1e21_V_per_m2": 6.43, "asymmetry": 0.35, "Vzz_axis": "at 87° to its shortest bond (to Hf)", "isotope": "73Ge", "quadrupole_coupling_size_MHz": 30.5, "highest_NQR_line_MHz": 5.03}, "Si": {"Vzz_1e21_V_per_m2": 2.41, "asymmetry": 0.1}}}, "ground_state": {"method": "r²SCAN", "program": "dft", "energy_above_hull_meV_per_atom": 19, "magnetic_order": "none"}, "notes_on_the_results": {"notes": ["By Löwdin's projections, Ge's p orbital along the axis of Vzz holds 0.99 electrons, and the two across it 1.09 each on average. These counts move charge from anions to cations, so they compare only between sites with like neighbours, and to about 0.03 electron. In our tests an imbalance of under 0.2 electron followed the gradient poorly.", "At Hf1, Hf2 and Si, a coarser mesh of k-points may change the gradient by up to a quarter, or by 0.04 × 10²¹ V/m² where it is small.", "Where the asymmetry is near 1, Vzz's sign and axis say little."]}, "run_times": {"this_property": ["r²SCAN single point with electric field gradients, 2 runs (18 atoms): 35 s (256 k-points) and 61 s (640 k-points) on 16 vCPUs (Intel Xeon).", "r²SCAN single point (18 atoms, 256 k-points): 24 s on 16 vCPUs (AMD EPYC).", "Together these used 32 vCPU-minutes."]}}